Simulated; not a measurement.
{"material": "Pt₈Al₂₁ with Sn on 21 of 42 Al sites", "family": "alloyed compounds of solder joints and wire bonds", "design": {"compound": "Pt8Al21", "pad_additive": "none", "pad_percent": 20, "solder_additive": "Sn", "solder_percent": 50}, "formula": "Pt16Al21Sn21", "started_from": "a structure of the plain compound from a list of calculated crystals, which a learned potential may have relaxed", "space_group_of_that_start": "I4_1/a", "method": "r²SCAN, at 0 K, with the cell and atoms relaxed and without spin–orbit coupling", "check_against_measurements": {"summary": "For plain compounds the change of volume passed its check against diffraction, where differences between two missed by 1.6 percentage points (root mean square, 106 crystals), or 2.1 for those of Fe and Co (19). So did an additive's effect on it in alloys without Fe or Co, missing by 0.8 in 10 series. The heat was compared with calorimetry on 52 crystals, and on 11 additions, whose effects it missed by 3.7 kJ for each mole of atoms, against a bar of 2.5, and the energy above rivals is unchecked.", "properties": {"change of volume": {"bar": "missed, with an error in an additive's effect of 1.01 percentage points in alloys with Fe or Co, the only ones that missed, against a bar of 1 and 1.7 for predicting no change", "least_change_taken_as_resolved": "2.2 percentage points"}, "heat of reaction": {"bar": "missed, with an error in a change of 11 kJ for each mole of atoms, against a bar of 8 and 27 for predicting no change", "least_change_taken_as_resolved": "11.1 kJ/mol of atoms"}}}, "warnings": "The compound is in the lowest of the ordered structures that were tried, which isn't always the one that is known, and it may form only when hot or under pressure. Most measured compounds of Cu, Ni, Fe and Co give out more heat than is calculated, so a positive heat needn't mean that one doesn't form. The rivals are the elements and a list of binary compounds, calculated in the same way, with no solid solutions or ternary compounds. Phonons aren't tested.", "volume_change_on_forming_from_the_solid_elements_percent": -0.02, "heat_of_formation_kJ_per_mole_of_atoms": -51.45, "energy_above_its_rivals_kJ_per_mole_of_atoms": 16.95, "rivals_lowest_mixture_by_shares_of_the_atoms": {"Sn": 0.224, "Pt2Al3": 0.603, "PtSn4": 0.172}, "largest_move_of_an_atom_on_relaxing_angstrom": 1.37, "largest_strain_of_the_cells_shape_percent": 11.8, "passes_the_test_of_stability": false, "test_of_stability": "On relaxing, no atom moves by over 0.6 Å and the cell's shape strains by at most 12%. The crystal also lies at most 5 kJ for each mole of atoms above its rivals, or, if the compound without additives already lies above its own rivals, at most 5 kJ more than that.", "volume_cubic_angstrom_per_atom": 19.955, "density_g_per_cm3": 8.868, "structure_before_relaxing": {"cell_angstrom": [[11.5355, 0.0, 0.0], [-5.6952, 10.0316, 0.0], [-2.9202, -5.0158, 9.9691]], "symbols": ["Al", "Sn", "Al", "Sn", "Al", "Sn", "Sn", "Sn", "Al", "Sn", "Sn", "Sn", "Sn", "Al", "Sn", "Al", "Al", "Al", "Al", "Al", "Sn", "Sn", "Al", "Al", "Sn", "Al", "Al", "Al", "Sn", "Al", "Sn", "Sn", "Al", "Sn", "Al", "Sn", "Sn", "Al", "Sn", "Al", "Al", "Sn", "Pt", "Pt", "Pt", "Pt", "Pt", "Pt", "Pt", "Pt", "Pt", "Pt", "Pt", "Pt", "Pt", "Pt", "Pt", "Pt"], "fractional_positions": [[0.5, 0.5, 0.0], [0.25, 0.75, 0.5], [0.04709, 0.18975, 0.03484], [0.76226, 0.29709, 0.35734], [0.93975, 0.40492, 0.64266], [0.15492, 0.01226, 0.96516], [0.70291, 0.06025, 0.46516], [0.98774, 0.95291, 0.14266], [0.81025, 0.84508, 0.85734], [0.59508, 0.23774, 0.53484], [0.3025, 0.13729, 0.33762], [0.71488, 0.5525, 0.66521], [0.88729, 0.04967, 0.33479], [0.79967, 0.96488, 0.66239], [0.4475, 0.11271, 0.16238], [0.03512, 0.6975, 0.83479], [0.86271, 0.20033, 0.16521], [0.95033, 0.28512, 0.83762], [0.25749, 0.26498, 0.56954], [0.43795, 0.50749, 0.49252], [0.01498, 0.94543, 0.50748], [0.69543, 0.68795, 0.43046], [0.49251, 0.98502, 0.93046], [0.31205, 0.74251, 0.00748], [0.73502, 0.30457, 0.99252], [0.05457, 0.56205, 0.06954], [0.26307, 0.49053, 0.79082], [0.22225, 0.51307, 0.27255], [0.24053, 0.9497, 0.72745], [0.6997, 0.47225, 0.20918], [0.48693, 0.75947, 0.70918], [0.52775, 0.73693, 0.22745], [0.50947, 0.3003, 0.77255], [0.0503, 0.77775, 0.29082], [0.17991, 0.2004, 0.83276], [0.09715, 0.42991, 0.47951], [0.9504, 0.61764, 0.52049], [0.36764, 0.34715, 0.16724], [0.57009, 0.0496, 0.66724], [0.65285, 0.82009, 0.02049], [0.7996, 0.63236, 0.97951], [0.38236, 0.90285, 0.33276], [0.31044, 0.03321, 0.5343], [0.52613, 0.56044, 0.77723], [0.78321, 0.7489, 0.22277], [0.4989, 0.77613, 0.4657], [0.43956, 0.21679, 0.9657], [0.22387, 0.68956, 0.72277], [0.96679, 0.5011, 0.27723], [0.2511, 0.47387, 0.0343], [0.6066, 0.99342, 0.18869], [0.16791, 0.8566, 0.11319], [0.74342, 0.05473, 0.88682], [0.80473, 0.41791, 0.81131], [0.1434, 0.25658, 0.31131], [0.58209, 0.3934, 0.38682], [0.00658, 0.19527, 0.61319], [0.94527, 0.83209, 0.68869]]}, "structure_after_relaxing": {"cell_angstrom": [[10.856, 0.0009, 0.4318], [-5.3604, 9.717, 0.1072], [-2.3176, -4.5374, 10.7297]], "symbols": ["Al", "Sn", "Al", "Sn", "Al", "Sn", "Sn", "Sn", "Al", "Sn", "Sn", "Sn", "Sn", "Al", "Sn", "Al", "Al", "Al", "Al", "Al", "Sn", "Sn", "Al", "Al", "Sn", "Al", "Al", "Al", "Sn", "Al", "Sn", "Sn", "Al", "Sn", "Al", "Sn", "Sn", "Al", "Sn", "Al", "Al", "Sn", "Pt", "Pt", "Pt", "Pt", "Pt", "Pt", "Pt", "Pt", "Pt", "Pt", "Pt", "Pt", "Pt", "Pt", "Pt", "Pt"], "fractional_positions": [[0.4904, 0.50047, 0.00551], [0.12629, 0.61888, 0.42069], [0.03947, 0.18765, 0.01145], [0.73504, 0.27176, 0.31843], [1.01644, 0.48802, 0.72329], [0.1068, -0.01375, 0.86986], [0.78768, 0.15073, 0.52229], [1.00278, 0.93273, 0.08829], [0.71465, 0.82448, 0.78294], [0.60166, 0.28965, 0.53364], [0.26977, 0.11159, 0.34771], [0.75797, 0.58031, 0.71159], [0.86145, 0.00057, 0.3069], [0.9079, 1.05824, 0.7305], [0.42504, 0.0888, 0.12739], [0.09206, 0.74753, 0.92517], [0.8445, 0.1743, 0.12982], [0.98094, 0.33224, 0.87243], [0.3209, 0.35388, 0.64102], [0.35914, 0.43262, 0.40457], [0.05663, 1.00327, 0.541], [0.6664, 0.65887, 0.42359], [0.53491, 0.94609, 0.93126], [0.33551, 0.75774, 0.03931], [0.71368, 0.29071, 0.96697], [0.06272, 0.57258, 0.07914], [0.29518, 0.53588, 0.84163], [0.16839, 0.45905, 0.22837], [0.3441, 0.99178, 0.74257], [0.6593, 0.44109, 0.17729], [0.40329, 0.65613, 0.64962], [0.49784, 0.70998, 0.22317], [0.52255, 0.33376, 0.80003], [-0.00259, 0.74441, 0.27956], [0.21646, 0.26678, 0.86615], [0.08882, 0.34793, 0.47196], [1.04352, 0.6967, 0.62137], [0.33302, 0.3214, 0.14365], [0.57838, -0.03507, 0.64428], [0.6776, 0.81316, 0.02307], [0.77558, 0.629, 0.97975], [0.41849, 0.91545, 0.3528], [0.35578, 0.14651, 0.59384], [0.54889, 0.58574, 0.82285], [0.72698, 0.69102, 0.17857], [0.40149, 0.68155, 0.42149], [0.42342, 0.23307, 0.96415], [0.27137, 0.7408, 0.81164], [0.90606, 0.44064, 0.20174], [0.24546, 0.47523, 0.03971], [0.60851, 0.97073, 0.14965], [0.19869, 0.85192, 0.15522], [0.77773, 0.08242, 0.88972], [0.87378, 0.49328, 0.87368], [0.10417, 0.21205, 0.23842], [0.52062, 0.35443, 0.32483], [0.075, 0.28336, 0.68658], [0.88122, 0.82007, 0.64772]]}, "additives_sites": "One ordered arrangement, the lowest that the learned potential PET-MAD found on relaxing candidates. It also gave the starting volume.", "unused_percentage": "Where the design's additive is \"none\", nothing is added, and the percentage beside it has no effect.", "run_times": ["search of arrangements with the learned potential PET-MAD (58 atoms): 2,202 s on 16 vCPUs (Intel Xeon).", "r²SCAN relaxation of the cell (58 atoms): 4,865 s on 16 vCPUs (Intel Xeon).", "r²SCAN relaxation of the cell, 5 runs (58 atoms): 4,061 to 5,246 s each on 60 vCPUs (AMD EPYC, Intel Xeon).", "r²SCAN bands in the DFT code (58 atoms): 202 s on 60 vCPUs (AMD EPYC)."]}